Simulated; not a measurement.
{"formula": "C12H22B12Cl12N4", "space_group": "P-1", "property": "Bader charges", "method": {"name": "r²SCAN+rVV10, with Bader's analysis of the density", "program": "our DFT code", "known_error": "In our tests on over 100 crystals, our DFT code's and VASP's mean charges of an element differed by 0.01 e in the median, and by about 0.3 e at most, in perchlorates, where our DFT code's match a calculation with all the electrons."}, "notes": ["Sites are numbered by element in the order of the structure's list, and are given only where an element's atoms differ by 0.05 e or more.", "A Bader charge is not an oxidation state: in a salt it's usually smaller, and in an alloy it also counts how the atoms share the space.", "Our own script averages the atoms' charges, and gives any maximum of the density on a bond between two like atoms of a non-metal or metalloid to those atoms.", "The remaining notes are on the crystal's structure and ground state.", "In a crystal of molecules, the gap in r²SCAN+rVV10 was typically 35 to 45% narrower than by G₀W₀ in our tests."], "structure": {"cell": {"a": 9.432, "b": 9.471, "c": 9.982, "alpha": 104.23, "beta": 107.63, "gamma": 103.06}, "sites": [["C", "2i", 0.05, 0.272, 0.3192], ["C", "2i", 0.0879, 0.011, 0.2731], ["C", "2i", 0.0489, 0.7453, 0.5877], ["C", "2i", 0.2135, 0.9601, 0.2866], ["C", "2i", 0.3016, 0.2136, 0.3679], ["C", "2i", 0.5047, 0.0867, 0.3672], ["H", "2i", 0.0246, 0.2788, 0.5284], ["H", "2i", 0.0357, 0.0515, 0.7684], ["H", "2i", 0.0228, 0.7543, 0.7979], ["H", "2i", 0.1317, 0.3885, 0.3593], ["H", "2i", 0.1141, 0.664, 0.5927], ["H", "2i", 0.1342, 0.861, 0.6317], ["H", "2i", 0.2204, 0.8453, 0.2567], ["H", "2i", 0.379, 0.3308, 0.4112], ["H", "2i", 0.4127, 0.8244, 0.5282], ["H", "2i", 0.5098, 0.9739, 0.3692], ["H", "2i", 0.4669, 0.8928, 0.7259], ["B", "2i", 0.3016, 0.4619, 0.9239], ["B", "2i", 0.3864, 0.3492, 0.0236], ["B", "2i", 0.41, 0.5439, 0.1206], ["B", "2i", 0.3979, 0.3399, 0.8478], ["B", "2i", 0.4352, 0.6545, 0.0031], ["B", "2i", 0.4288, 0.5274, 0.8351], ["N", "2i", 0.1457, 0.1693, 0.3236], ["N", "2i", 0.3456, 0.0884, 0.3465], ["Cl", "2i", 0.0937, 0.4227, 0.8453], ["Cl", "2i", 0.2661, 0.1863, 0.0434], ["Cl", "2i", 0.3181, 0.5895, 0.2519], ["Cl", "2i", 0.286, 0.171, 0.686], ["Cl", "2i", 0.3675, 0.8163, 0.0033], ["Cl", "2i", 0.3553, 0.5533, 0.6577]], "relaxed_in": "r²SCAN+rVV10", "starting_structure": "a measured one from the Crystallography Open Database"}, "values": {"mean_charges_e": {"C": 0.43, "H": 0.09, "B": 0.57, "N": -1.34, "Cl": -0.72}, "charges_of_unlike_sites_e": {"C1": 0.34, "C2": 0.41, "C3": -0.02, "C4": 0.4, "C5": 1.11, "C6": 0.31, "H1": 0.05, "H2": 0.17, "H3": 0.07, "H4": 0.06, "H5": 0.04, "H6": 0.02, "H7": 0.15, "H8": 0.18, "H9": 0.06, "H10": 0.08, "H11": 0.1, "B1": 0.61, "B2": 0.57, "B3": 0.55, "B4": 0.55, "B5": 0.61, "B6": 0.54}, "mean_basin_volumes_Å3": {"C": 9.9, "H": 6.4, "B": 5.7, "N": 10.8, "Cl": 31.6}}, "ground_state": {"method": "r²SCAN+rVV10", "program": "our DFT code", "energy_above_hull_meV_per_atom": 157, "magnetic_order": "none"}, "notes_on_the_results": {"notes": ["The basins leave out 3% of the cell, where the density is under 0.001 electrons per bohr³."]}, "run_times": {"this_property": ["Our DFT code, r²SCAN+rVV10 single point with Bader charges (62 atoms, 4×4×4 k-mesh): 74 s on 16 vCPUs (Intel Xeon)."]}}